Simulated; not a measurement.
{"property": "formation energy and charge levels of a defect in a 2D semiconductor or insulator", "host": "monolayer PtSe₂ (1T)", "formula": "PtSe2", "defect": "the atoms of OH on a site of Se", "symbol": "OH_Se", "series": ["Groups on a site of Se, in monolayer PtSe₂, with what is put in changing", "Monolayers with OH on the site of an anion, with the host changing"], "method": "Plane-wave PAW DFT in our DFT code, on a free-standing monolayer that repeats only in its plane, with no symmetry and no vibrations. r²SCAN+rVV10 made 80 rough relaxations in a cell of 36 sites at one k-point, from different sites, remade bonds, random moves and net spins, and from the lowest neutral shapes among 120 relaxations in the learned potential PET-MAD and in another. r²SCAN+rVV10 relaxed the lowest few at each charge in the main cell of 75 sites at Γ, and HSE06, which has no dispersion here, relaxed the lowest few of those, and each charge's shape at the next. r²SCAN+rVV10 also tried HSE06's lowest. rev-vdW-DF2 relaxed only r²SCAN+rVV10's lowest, or failing that HSE06's. Each of these three functionals has its own lattice, which is held. Forces were brought under 0.025 eV/Å. The charges from −2 to +2 were tried. The screened hybrid is a single point on HSE06's structure. It is r²SCAN with a share of exact exchange that follows the sheet's calculated screening, from 6% at short range to 100% at long range. Spin–orbit coupling is only in the values that name it, which are single points with any moment along the normal. Each listed charge's lowest state in the main cell was tested by our DFT code's search for lower electronic states. A charged cell is corrected to a lone defect by our own form of the dielectric-slab correction (after Komsa and others, Phys. Rev. X 4, 031044), with r²SCAN+rVV10's static polarisabilities and the far atoms' potentials.", "lab_check_and_known_error": "This kind missed its lab check for levels, sites and ionisation energies, and passed it for the type of doping. The levels were measured by tunnelling in Mo and W dichalcogenides on substrates, while these sheets are free, and are themselves uncertain by 0.1 to 0.35 eV. With spin–orbit shifts added, HSE06's one-electron levels missed 21 measured depths by 0.30 eV on average (14% of the gap, against a mark of 10%), mostly by being shallower, and ordered 87% of clearly different pairs rightly. Its charge transition levels missed 12 by 0.29 eV (15%), the screened hybrid's by 0.27 (14%), and both ordered only 55% rightly. HSE06 had the measured type of doping in 24 of 26 cases, and the site, shape or spin in 10 of 14, some of them measured on thicker crystals, and two hosts' ionisation energies missed by 3% on average. Before doubtful measurements were set aside those were 25 of 29, 10 of 15 and, for three hosts, 6%. No formation energy was checked against a measurement. In r²SCAN+rVV10, and mostly in Mo and W dichalcogenides, a cell about twice as large moved formation energies and levels by 0.02 eV on average (under 1% of the mean energy or gap), though a shallow carrier's can move by 0.2. In that functional VASP repeated 49 formation energies to 0.02 eV on average (0.7% of their mean size), and 99 levels to under 0.01 eV (0.3% of the gap). In 59 cases from across this kind, a search with three times the starts found an HSE06 state that was over 0.1 eV lower (4% of a typical gap) at 10 of 195 charges, by up to 0.85 eV, though at none in a Mo or W dichalcogenide.", "definitions": "A defect counts as named while its guests stay near their sites and no other atom leaves its own by most of a bond. Other defects of the same atoms, such as swaps, weren't searched in full. Charge transition levels are thermodynamic, between the lowest shapes and spins found at each charge, and include the weakly screened energy of charging a sheet in vacuum. Of the band gaps, only the screened hybrid's and G₀W₀'s have that energy too, so a level just beyond another method's edge (a negative depth) can be inside a free sheet's gap. The screened hybrid's depths can be a few tenths of an eV too large, as its gap is mostly wider than G₀W₀'s and lacks spin–orbit coupling. A substrate or a dielectric would narrow the gap, and make donors and acceptors shallower. A carrier spreads over the cell if its mean weight on the outer half of the atoms is over 60% of that on all. A charge that is only such a carrier isn't counted, and a method that doesn't hold a charge has no value for its levels. A defect that is positive at mid-gap acts as a donor, and one that is negative as an acceptor, while a neutral one may still be a deep trap. There two charges are given where a level lies within 0.1 eV, and a neutral defect's spread carrier counts as given up. The screening length is 2π times the in-plane polarisability. One-electron levels are Kohn–Sham eigenvalues above that method's valence band, aligned by the far atoms with no charge correction. They're among the ten bands on either side of the last filled one, less those that spread over the cell. Without spin or spin–orbit coupling each holds two electrons. HSE06's solid reservoirs have r²SCAN+rVV10's cells, which are scaled to its own minimum unless they hold layers, chains or molecules. In a limit that is rich in one of the host's elements, the monolayer sets the other's, and no further compound is considered. A method in which the monolayer is unstable against its elements has no such limits. Heights count from the bent sheet, and nearest atoms are in Å from the defect's middle, with z along the normal. Moments are Hirshfeld's. A small v is a vacancy.", "notes": ["HSE06 suits metals poorly, so its formation energies that rest on metallic Pt are less sure, though the levels don't rest on that. In HSE06, r²SCAN+rVV10 and rev-vdW-DF2 that metal has a cohesion of about 4.9, 6.1 and 5.9 eV an atom.", "OH_Se(0) ended with another shape in rev-vdW-DF2 than it started with.", "At the charge +2, r²SCAN+rVV10 didn't hold a further hole at the defect.", "At the charge -2, r²SCAN+rVV10 didn't hold a further electron at the defect."], "host_values": {"lattice_constants_Å": {"HSE06": [3.692], "r²SCAN+rVV10": [3.684], "rev-vdW-DF2": [3.719]}, "bonds_in_HSE06_Å": {"Pt–Se": [2.5]}, "band_gap_eV": {"HSE06": 1.98, "screened hybrid": 2.47, "r²SCAN+rVV10": 1.57, "rev-vdW-DF2": 1.3, "r²SCAN+rVV10 with spin–orbit coupling": 1.4, "G₀W₀ from r²SCAN, on HSE06's structure": 2.35}, "valence_band_from_the_vacuum_eV": {"HSE06": -6.13, "screened hybrid": -6.44, "r²SCAN+rVV10": -5.95, "rev-vdW-DF2": -5.86, "r²SCAN+rVV10 with spin–orbit coupling": -5.75}, "static_screening_length_in_r²SCAN+rVV10_Å": 45.9, "formation_energy_eV_per_formula_unit": {"HSE06": -1.55, "r²SCAN+rVV10": -1.06, "rev-vdW-DF2": -0.88}}, "formation_energy_when_neutral_eV": {"from O₂ gas, H₂ gas and solid Se (P3_121)": {"HSE06": -0.22, "r²SCAN+rVV10": -0.49, "rev-vdW-DF2": -0.52}, "on the two limits": "They are lower bounds, since a guest's own compounds with the host's elements may form first, which can raise them by several eV.", "Pt-rich, with O from O₂ gas and H from H₂ gas": {"HSE06": -0.99, "r²SCAN+rVV10": -1.02, "rev-vdW-DF2": -0.96}, "Se-rich, with O from O₂ gas and H from H₂ gas": {"HSE06": -0.22, "r²SCAN+rVV10": -0.49, "rev-vdW-DF2": -0.52}}, "charge_with_the_Fermi_level_at_mid_gap": {"HSE06": "+1 or 0", "screened hybrid": "+1 or 0", "r²SCAN+rVV10": "+1 or 0", "rev-vdW-DF2": "+1 or 0"}, "charges_stable_within_the_gap": {"HSE06": [1, 0, -1], "screened hybrid": [1, 0, -1]}, "charge_transition_levels": [{"transition": "(+1/0)", "from_the_vacuum_eV": {"HSE06": -5.22, "screened hybrid": -5.22, "r²SCAN+rVV10": -5.2, "rev-vdW-DF2": -5.26, "r²SCAN+rVV10 with spin–orbit coupling": -5.19}, "above_the_valence_band_eV": {"HSE06": 0.91, "screened hybrid": 1.22, "r²SCAN+rVV10": 0.75, "rev-vdW-DF2": 0.6, "r²SCAN+rVV10 with spin–orbit coupling": 0.56}, "below_the_conduction_band_eV": {"HSE06": 1.07, "screened hybrid": 1.26, "r²SCAN+rVV10": 0.82, "rev-vdW-DF2": 0.71, "r²SCAN+rVV10 with spin–orbit coupling": 0.83}}, {"transition": "(0/-1)", "from_the_vacuum_eV": {"HSE06": -4.54, "screened hybrid": -4.54, "r²SCAN+rVV10": -4.54, "rev-vdW-DF2": -4.64, "r²SCAN+rVV10 with spin–orbit coupling": -4.52}, "above_the_valence_band_eV": {"HSE06": 1.6, "screened hybrid": 1.9, "r²SCAN+rVV10": 1.41, "rev-vdW-DF2": 1.22, "r²SCAN+rVV10 with spin–orbit coupling": 1.23}, "below_the_conduction_band_eV": {"HSE06": 0.38, "screened hybrid": 0.57, "r²SCAN+rVV10": 0.16, "rev-vdW-DF2": 0.08, "r²SCAN+rVV10 with spin–orbit coupling": 0.17}}], "agreement_of_the_methods": "HSE06, r²SCAN+rVV10 and rev-vdW-DF2 agree on the sign of the formation energy from the elements, and span 0.30 eV, or 58% of the largest. HSE06, screened hybrid, r²SCAN+rVV10 and rev-vdW-DF2 agree on its charge at mid-gap, though a level lies close to there. From the vacuum, the 4 functionals' (+1/0) levels span 0.06 eV, or 3% of HSE06's gap. From the vacuum, the 4 functionals' (0/-1) levels span 0.10 eV, or 5% of HSE06's gap.", "states": [{"charge": 1, "method": "HSE06", "net_spin_μB": 0, "structure": "One O lies 0.43 Å inwards from a site of Se, with 1 H at 0.96 Å and 3 Pt at 2.27 Å. One H lies 0.53 Å outwards from a site of Se, with 1 O at 0.96 Å.", "Bader_charges_e": ["O -1.08", "H +0.59"], "one_electron_levels_in_the_gap_eV": {"HSE06": ["1.58: empty, 52% on Se, 40% on Pt, 5% on O"], "r²SCAN+rVV10 with spin–orbit coupling": ["0.95 (×2): empty"]}, "charge_correction_eV": 0.75, "nearest_atoms": ["O 0.00 0.00 0.82", "H 0.00 0.00 1.79", "Pt 0.00 -2.09 -0.08", "Pt -1.81 1.04 -0.08", "Pt 1.81 1.04 -0.08", "Se 1.87 -1.08 -1.40", "Se 0.00 2.16 -1.40", "Se -1.87 -1.08 -1.40", "Se -1.81 3.15 1.27", "Se 1.82 -3.14 1.27", "Se 3.63 -0.01 1.27", "Se 1.81 3.15 1.27", "Se -1.82 -3.14 1.27", "Se -3.63 -0.01 1.27"]}, {"charge": 0, "method": "HSE06", "net_spin_μB": 1, "structure": "One O lies 0.29 Å inwards and 0.38 Å sideways from a site of Se, with 1 H at 0.96 Å and 2 Pt at 2.17 Å. From it, that site's other neighbours are 1 Pt at 2.79 Å. One H lies 0.64 Å outwards and 0.63 Å sideways from a site of Se, with 1 O at 0.96 Å.", "largest_moments_μB": ["Pt 0.40", "Se 0.35"], "Bader_charges_e": ["O -1.07", "H +0.57"], "one_electron_levels_in_the_gap_eV": {"HSE06": ["0.63: up, filled, 61% on Se, 35% on Pt", "1.79: down, empty, 53% on Se, 41% on Pt"], "r²SCAN+rVV10 with spin–orbit coupling": ["0.67: filled", "1.15: empty"]}, "nearest_atoms": ["O -0.11 0.06 0.99", "H 0.11 -0.06 1.92", "Pt -0.37 -1.84 -0.01", "Pt 1.41 1.24 -0.01", "Pt -2.33 1.35 -0.10", "Se 1.48 -0.86 -1.37", "Se 1.45 -2.93 1.31", "Se 3.26 0.21 1.31", "Se -0.42 2.34 -1.31", "Se -2.24 -0.80 -1.31", "Se 1.36 3.37 1.31", "Se -2.24 -2.86 1.31", "Se -2.32 3.42 1.23", "Se -4.13 0.30 1.23"], "next_states_found": [{"higher_by_eV": {"HSE06": 0.02}, "net_spin_μB": 1, "structure": "One O lies 0.17 Å inwards and 0.62 Å sideways from a site of Se, with 1 H at 0.97 Å and 2 Pt at 2.15 Å. From it, that site's other neighbours are 1 Pt at 3.09 Å. One H lies 0.07 Å outwards and 0.32 Å sideways from a site of Se, with 1 O at 0.97 Å."}, {"higher_by_eV": {"HSE06": 0.18}, "net_spin_μB": 1, "structure": "One O lies 0.44 Å inwards from a site of Se, with 1 H at 0.97 Å and 3 Pt at 2.28 and 2.30 (×2) Å. One H lies 0.53 Å outwards from a site of Se, with 1 O at 0.97 Å."}]}, {"charge": -1, "method": "HSE06", "net_spin_μB": 0, "structure": "One O lies 0.21 Å inwards and 0.59 Å sideways from a site of Se, with 1 H at 0.99 Å and 2 Pt at 2.14 Å. From it, that site's other neighbours are 1 Pt at 3.03 Å. One H lies 0.23 Å inwards and 0.40 Å sideways from a site of Se, with 1 O at 0.99 Å.", "Bader_charges_e": ["O -1.04", "H +0.55"], "one_electron_levels_in_the_gap_eV": {"HSE06": ["0.88: filled, 66% on Se, 27% on Pt, 5% on H"], "r²SCAN+rVV10 with spin–orbit coupling": ["0.77 (×2): filled"]}, "charge_correction_eV": 0.74, "nearest_atoms": ["O 0.43 -0.25 1.08", "H -0.43 0.25 1.05", "Pt 1.79 1.00 0.00", "Pt 0.03 -2.05 0.00", "Pt -1.99 1.15 -0.10", "Se 1.87 -1.08 -1.37", "Se -0.06 2.10 -1.27", "Se -1.85 -0.99 -1.27", "Se 1.84 -3.15 1.33", "Se 3.64 -0.02 1.33", "Se -2.01 3.22 1.19", "Se -3.79 0.13 1.19", "Se 1.71 3.14 1.32", "Se -1.87 -3.05 1.31"], "next_states_found": [{"higher_by_eV": {"HSE06": 0.28}, "net_spin_μB": 0, "structure": "One O lies 0.21 Å inwards and 0.51 Å sideways from a site of Se, with 1 H at 0.96 Å and 2 Pt at 2.16 Å. From it, that site's other neighbours are 1 Pt at 2.93 Å. One H lies 0.64 Å outwards and 0.95 Å sideways from a site of Se, with 1 O at 0.96 Å. Of the host's atoms, these have drawn apart: Pt–Se from 2.50 to 2.99 Å."}]}], "lowest_neutral_shapes_of_the_search": [{"method": "r²SCAN+rVV10, roughly, in the small cell", "above_the_lowest_eV": 0.0, "net_spin_μB": 1, "structure": "One O lies 0.39 Å inwards and 0.23 Å sideways from a site of Se, with 1 H at 0.97 Å and 2 Pt at 2.21 Å. From it, that site's other neighbours are 1 Pt at 2.58 Å. One H lies 0.57 Å outwards and 0.38 Å sideways from a site of Se, with 1 O at 0.97 Å."}, {"method": "r²SCAN+rVV10, roughly, in the small cell", "above_the_lowest_eV": 0.08, "net_spin_μB": 1, "structure": "One O lies 0.19 Å inwards and 0.61 Å sideways from a site of Se, with 1 H at 0.98 Å and 2 Pt at 2.17 Å. From it, that site's other neighbours are 1 Pt at 3.05 Å. One H lies 0.35 Å sideways from a site of Se, with 1 O at 0.98 Å."}], "run_times": ["r²SCAN+rVV10 single point in our DFT code (36 atoms): 16 s on 4 vCPUs (AMD EPYC).", "r²SCAN+rVV10 rough relaxations of the search, up to eight in turn, in our DFT code, 17 runs (37 atoms): 76 to 1,020 s each on 4 vCPUs (AMD EPYC, Intel Xeon).", "relaxations with a learned potential, and not DFT (37 atoms): 7 s on one shared H100.", "relaxations with the learned potential PET-MAD, and not DFT (37 atoms): 70 s on 16 vCPUs (Intel Xeon).", "r²SCAN+rVV10 single point in our DFT code, 5 runs (75 to 76 atoms): 33 to 64 s each on 16 vCPUs (AMD EPYC).", "r²SCAN+rVV10 relaxation in our DFT code, 10 runs (76 atoms): 104 to 453 s each on 16 vCPUs (AMD EPYC, Intel Xeon).", "HSE06 single point in our DFT code (75 atoms): 195 s on 16 vCPUs (AMD EPYC).", "HSE06 relaxation in our DFT code, 10 runs (76 atoms): 13 to 28 s each on one H200.", "HSE06 search for a lower electronic state in our DFT code, 3 runs (76 atoms): 38 to 51 s each on one H200.", "r²SCAN+rVV10 search for a lower electronic state in our DFT code, 4 runs (76 atoms): 161 to 424 s each on 16 vCPUs (AMD EPYC, Intel Xeon).", "screened hybrid single point in our DFT code (75 atoms): 23 s on one H200.", "screened hybrid single point with a search for a lower electronic state in our DFT code, 3 runs (76 atoms): 40 to 78 s each on one H200.", "rev-vdW-DF2 single point in our DFT code (75 atoms): 33 s on 16 vCPUs (AMD EPYC).", "rev-vdW-DF2 relaxation with a search for a lower electronic state in our DFT code, 3 runs (76 atoms): 67 to 295 s each on 16 vCPUs (AMD EPYC).", "r²SCAN+rVV10 spin–orbit single point in our DFT code (75 atoms): 12 s on one H100.", "r²SCAN+rVV10 spin–orbit single point with a search for a lower electronic state in our DFT code, 3 runs (76 atoms): 19 to 27 s each on one H200.", "HSE06 search for a lower electronic state in our DFT code (76 atoms): 535 s on 32 vCPUs (AMD EPYC)."]}